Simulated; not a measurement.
{"formula": "GeAsP", "space_group": "P2_1", "property": "phonon spectrum", "method": {"name": "harmonic phonons by finite displacements in r²SCAN+rVV10", "program": "The DFT code for the forces and phonopy 4.13 for the interpolation, with our own scripts for the force constants and sums", "known_error": "In our tests of r²SCAN on insulators without moments, the highest optical frequency at Γ, without any longitudinal shift, was typically 1.3% from the measured one (91 crystals) and the entropy at 298 K 1.2% (62), with nine in ten within about 6 and 4%, but one soft polar mode was 30% too low."}, "notes": ["The force constants are from frozen waves at 8 distinct wavevectors, on a superlattice that is at least 10 Å across.", "The LO–TO splitting is from Born charges and ε∞ found by perturbation theory with r²SCAN.", "The optical frequencies at Γ are without the shift of the longitudinal modes.", "The sums over the modes are given whether or not the crystal survives to each temperature, and leave out anharmonicity and thermal expansion.", "An instability between the calculated wavevectors could be missed, as could a weak one to a uniform strain.", "The Debye temperature is that of a Debye spectrum with the same mean frequency, and can lie far from the usual one, which rests on the sound waves.", "The dispersion's lines are in the reciprocal axes of the conventional cell, and run from Γ up to the wave that doubles the primitive cell. A point with * is interpolated, which is least sure for the lowest branches, and can make a real mode imaginary. At ζ = 0 the longitudinal modes have their shift for that direction.", "Wavevectors q are in the reciprocal axes of the conventional cell."], "caution": "Some of these results are doubtful; see the notes after them.", "structure": {"cell": {"a": 5.103, "b": 5.104, "c": 5.177, "beta": 89.97}, "sites": [["Ge", "2a", 0.2452, 0, 0.0001], ["As", "2a", 0.4068, 0.6559, 0.2918], ["P", "2a", 0.0837, 0.3329, 0.2686]], "relaxed_in": "r²SCAN+rVV10", "starting_structure": "a calculated one from the Alexandria database"}, "values": {"has_imaginary_modes": false, "highest_frequency_cm-1": 376, "optical_frequencies_at_gamma_cm-1": [96, 120, 121, 162, 172, 216, 227, 258, 258, 279, 316, 343, 356, 371, 373], "highest_longitudinal_frequency_at_gamma_cm-1": 376, "frequencies_at_zone_boundary_cm-1": {"q = (0, 0, 1/2)": [51, 53, 54, 101, 121, 122, 156, 164, 213, 227, 259, 259, 279, 317, 342, 358, 372, 375], "q = (0, 1/2, 1/2)": [54, 54, 96, 96, 130, 130, 163, 163, 210, 210, 259, 259, 293, 293, 358, 358, 367, 367], "q = (1/2, 0, 1/2)": [54, 54, 96, 100, 119, 131, 162, 177, 201, 212, 258, 265, 285, 302, 347, 359, 368, 373], "q = (1/2, 0, 0)": [58, 65, 92, 100, 132, 140, 156, 165, 199, 212, 258, 267, 283, 302, 346, 357, 373, 374], "q = (0, 1/2, 0)": [62, 62, 95, 95, 140, 140, 154, 154, 212, 212, 258, 258, 291, 291, 361, 361, 367, 367], "q = (1/2, 1/2, 0)": [65, 65, 103, 103, 130, 130, 151, 151, 219, 219, 258, 258, 300, 300, 360, 360, 369, 369], "q = (1/2, 1/2, 1/2)": [69, 69, 103, 103, 128, 128, 149, 149, 220, 220, 257, 257, 298, 298, 358, 358, 371, 371]}, "dispersion_cm-1": {"(ζ, 0, 0)": {"ζ = 0": [0, 0, 0, 96, 120, 122, 162, 173, 216, 229, 258, 259, 279, 316, 347, 356, 371, 374], "ζ = 1/8*": [15, 28, 41, 95, 121, 123, 162, 172, 215, 226, 257, 261, 279, 314, 347, 356, 371, 374], "ζ = 1/4*": [31, 55, 71, 98, 118, 129, 159, 170, 210, 220, 257, 264, 281, 310, 346, 356, 372, 374], "ζ = 3/8*": [47, 72, 78, 108, 122, 136, 157, 167, 204, 214, 257, 266, 282, 305, 346, 357, 373, 374], "ζ = 1/2": [58, 65, 92, 100, 132, 140, 156, 165, 199, 212, 258, 267, 283, 302, 346, 357, 373, 374]}, "(0, ζ, 0)": {"ζ = 0": [0, 0, 0, 96, 121, 121, 163, 171, 217, 227, 258, 261, 279, 316, 343, 357, 373, 374], "ζ = 1/8*": [16, 28, 41, 96, 120, 123, 162, 171, 216, 226, 258, 261, 279, 313, 345, 357, 373, 373], "ζ = 1/4*": [32, 55, 70, 98, 119, 129, 158, 168, 214, 222, 258, 259, 282, 307, 350, 359, 371, 371], "ζ = 3/8*": [48, 72, 78, 106, 127, 136, 153, 163, 212, 216, 258, 258, 285, 298, 356, 361, 368, 368], "ζ = 1/2": [62, 62, 95, 95, 140, 140, 154, 154, 212, 212, 258, 258, 291, 291, 361, 361, 367, 367]}, "(0, 0, ζ)": {"ζ = 0": [0, 0, 0, 96, 120, 121, 162, 172, 216, 227, 258, 258, 279, 317, 343, 356, 371, 374], "ζ = 1/8*": [19, 20, 20, 97, 120, 121, 161, 171, 216, 227, 258, 259, 279, 317, 343, 356, 371, 375], "ζ = 1/4*": [36, 37, 37, 99, 121, 121, 159, 168, 214, 227, 258, 259, 279, 317, 342, 357, 371, 375], "ζ = 3/8*": [47, 49, 49, 100, 121, 122, 157, 166, 213, 227, 259, 259, 279, 317, 342, 358, 372, 375], "ζ = 1/2": [51, 53, 54, 101, 121, 122, 156, 164, 213, 227, 259, 259, 279, 317, 342, 358, 372, 375]}}, "density_of_states": {"bin_width_cm-1": 20, "percent_of_modes": [0, 2, 4, 6, 5, 8, 8, 6, 5, 0, 9, 2, 8, 4, 6, 4, 0, 9, 13]}, "mean_frequency_cm-1": 214, "mean_frequency_by_element_cm-1": {"Ge": 191, "As": 168, "P": 285}, "debye_temperature_of_the_mean_frequency_K": 411, "widest_gap_cm-1": 26, "branch_groups": [{"branches": 8, "range_cm-1": [0, 177], "kinetic_energy_percent": {"As": 47, "Ge": 37, "P": 16}}, {"branches": 2, "range_cm-1": [199, 229], "kinetic_energy_percent": {"As": 47, "Ge": 29, "P": 23}}, {"branches": 2, "range_cm-1": [255, 267], "kinetic_energy_percent": {"Ge": 60, "As": 37}}, {"branches": 2, "range_cm-1": [279, 317], "kinetic_energy_percent": {"P": 59, "Ge": 29, "As": 13}}, {"branches": 4, "range_cm-1": [342, 376], "kinetic_energy_percent": {"P": 76, "Ge": 16}}], "zero_point_energy_meV_per_atom": 39.9, "vibrational_free_energy_meV_per_atom": {"50 K": 39, "100 K": 36, "200 K": 20, "298 K": -6, "600 K": -127, "1000 K": -346}, "vibrational_entropy_J_per_K_mol_atoms": {"50 K": 3.3, "100 K": 9.6, "200 K": 21.1, "298 K": 29.6, "600 K": 46.1, "1000 K": 58.6}, "isochoric_heat_capacity_J_per_K_mol_atoms": {"50 K": 5.8, "100 K": 12.8, "200 K": 20.0, "298 K": 22.4, "600 K": 24.3, "1000 K": 24.7}, "isochoric_specific_heat_at_298_K_J_per_g_K": 0.377, "mean_on_site_force_constant_N_per_m": {"Ge": 199, "As": 155, "P": 166}, "rms_displacement_along_one_axis_at_298_K_Å": {"Ge": 0.105, "As": 0.106, "P": 0.107}, "rms_displacement_along_one_axis_at_0_K_Å": {"Ge": 0.043, "As": 0.043, "P": 0.051}, "rms_displacement_by_axis_at_298_K_Å": {"Ge": {"a": 0.083, "b": 0.083, "c": 0.138}, "As": {"a": 0.095, "b": 0.095, "c": 0.126}, "P": {"a": 0.094, "b": 0.094, "c": 0.129}}}, "ground_state": {"method": "r²SCAN+rVV10", "program": "dft", "energy_above_hull_meV_per_atom": 23, "magnetic_order": "none"}, "notes_on_the_results": {"notes": ["The zone's boundary is listed only where a wave doubles the cell. The softest mode there has 45% of its kinetic energy on Ge, 41% on As and 14% on P.", "The displacements are rough, since they rest on long waves that slide layers, chains or molecules past one another.", "The remaining notes are on the crystal's structure and ground state.", "At its size, the gap in r²SCAN+rVV10 is typically 20 to 40% too narrow, by our tests, and can be under half the real one."]}, "run_times": {"this_property": ["r²SCAN+rVV10 single point, 19 runs (6 atoms, 192 k-points): 16 to 18 s each on 4 vCPUs (AMD EPYC), summing to 5.4 min.", "r²SCAN+rVV10 single point, 63 runs (12 atoms, 96 k-points): 8 to 16 s each on 16 vCPUs, summing to 12 min.", "r²SCAN DFPT permittivity and Born charges with their ground state (6 atoms, 108 k-points, 400-point k-mesh for the density and further k-points of its own for the field's response): 38 s on 16 vCPUs (AMD EPYC).", "phonopy, phonon spectrum and thermal properties from given force constants (6 atoms): 2 s on 4 vCPUs (Intel Xeon).", "phonopy, phonon density of states from given force constants (6 atoms): 2 s on 4 vCPUs (Intel Xeon).", "phonopy, phonon dispersion from given force constants (6 atoms): 2 s on 4 vCPUs (Intel Xeon).", "Together these used 3.8 vCPU-hours."]}}